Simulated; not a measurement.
{"formula": "RbBH4", "space_group": "F-43m", "property": "orbital make-up of the electronic states", "method": {"name": "r²SCAN, with Löwdin's projections of the states", "program": "our DFT code", "known_error": "In our tests on 61 crystals, our DFT code and VASP agreed within 0.05 eV on a centre and 1 point on a share nine times in ten, but another choice of orbitals often changes a share by 10 to 60% of itself, and typically moves a centre by 0.1 eV, or by 0.3 for an early metal's d and 0.7 for a metal's p."}, "notes": ["Our DFT code projects the states on free atoms' orbitals, made orthogonal by Löwdin's method, and our own script averages over energy, so counts and shares are approximate.", "A shell's centre is the mean energy of the middle 80% of its filled states, over all its element's atoms, and its marks are the means around their 10% and 90% points. Its count includes its share of the bonds, so a formally empty shell has one too.", "Energies are from the valence-band top, and states are counted down to −12 eV, or −17 for Rb 4p and B 2p. A shell may have gaps between its marks, so its centre is a mean and needn't be a level. Weight in a distant band can pull a mark far out, and the centre too.", "The shares of the highest filled and the lowest empty state are means over any states that are degenerate with them. Those within 0.3 eV can differ, since a flatter band nearby can outweigh that state.", "These states are calculated without spin–orbit coupling, which would split Rb 4p.", "The remaining notes are on the crystal's structure and ground state.", "The gap in r²SCAN is typically 20 to 30% too narrow, by our tests."], "caution": "Some of these results are doubtful; see the notes after them.", "structure": {"cell": {"a": 6.932}, "sites": [["Rb", "4a", 0, 0, 0], ["B", "4b", 0.5, 0.5, 0.5], ["H", "16e", 0.398, 0.398, 0.398]], "relaxed_in": "r²SCAN", "starting_structure": "a calculated one from the Materials Project"}, "values": {"filled_shells": {"Rb 4p": {"electrons_per_atom": 6.0, "centre_eV": -8.02, "lower_mark_eV": -8.2, "upper_mark_eV": -7.7}, "B 2p": {"electrons_per_atom": 2.9, "centre_eV": -0.35, "lower_mark_eV": -0.9, "upper_mark_eV": -0.1}, "H 1s": {"electrons_per_atom": 1.0, "centre_eV": -1.53, "lower_mark_eV": -5.8, "upper_mark_eV": -0.1}}, "shares_within_0.3_eV_of_the_valence_band_top_percent": {"H 1s": 50, "B 2p": 48, "the rest": 2}, "shares_within_0.3_eV_of_the_conduction_band_bottom_percent": {"B 2p": 26, "H 1s": 21, "the rest": 53}, "shares_of_the_highest_filled_state_percent": {"H 1s": 53, "B 2p": 46, "the rest": 1}, "shares_of_the_lowest_empty_state_percent": {"B 2p": 30, "H 1s": 20, "the rest": 50}}, "ground_state": {"method": "r²SCAN", "program": "our DFT code", "energy_above_hull_meV_per_atom": 0, "magnetic_order": "none"}, "notes_on_the_results": {"notes": ["The highest energy at which Rb 4p holds most of the states is −7.93 eV, and the next band begins 1.90 eV above that.", "The rest of the states lies in shells that aren't named, such as most elements' outer s, or in no orbital, as between the atoms. At the conduction-band bottom it is so large that the named shells are a poor description. Most metals' empty p shells aren't projected on, so their neighbours' counts and shares take in part of that weight."]}, "run_times": {"this_property": ["Our DFT code, r²SCAN single point with density of states (6 atoms, 6×6×6 k-mesh, 14×14×14 k-mesh for the density of states): 12 s on 4 vCPUs (Intel Xeon)."]}}